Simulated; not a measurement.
{"formula": "Rb4ThMo4O16", "space_group": "C2/c", "property": "point defect", "of": {"defect": "interstitial O"}, "method": {"name": "r²SCAN supercell at one k-point, searched from several starting structures in PBEsol, relaxed in VASP, given its energies by single points in our DFT code, corrected for its size, and set against HSE06's band edges", "program": "VASP 6.6.1 for the supercells' structures, with our DFT code for their energies, our DFT code for the band edges and the permittivity, and pydefect 0.10.1 for the correction", "known_error": "This sort of defect wasn't checked systematically, but donors' levels deeper than 0.1 eV were 0.4 eV from measured ones on average, and anion vacancies' 0.6 eV; formation energies were 0.5 eV off for Schottky and Frenkel pairs, nearly all in halides, and a like calculation of neutral oxygen vacancies was 0.8 eV off. All those tests but the oxygen vacancies' had VASP's energies for the supercells, and not our DFT code's. The cells weren't relaxed again in our DFT code, which would usually change the energies only slightly. A capture's relaxation and emission peak are more sensitive to that."}, "notes": ["Charges from +2 to −2 were calculated, in a supercell of 100 atoms whose images lie 12.8 Å apart. There, at one mean-value k-point, away from Γ, VASP relaxed 17 defect structures with PBEsol, and then, with r²SCAN, the best at each charge that the defect held. A relaxation stops, often at its first step in the second functional, once it is predicted to gain under 4 meV more in the first or 8 meV in the second, and that gain is counted. One that runs out of steps may have up to 50 meV left. The size correction (after Kumagai and Oba) uses a static permittivity of 7.3 to 10.3 by axis.", "The remaining notes are on the crystal's structure and ground state.", "In a wide-gap oxide of Ti, V, Nb, Ta, Mo or W, the gap in r²SCAN is typically 0 to 15% below the measured edge of absorption, by our tests."], "caution": "Some of these results are doubtful; see the notes after them.", "structure": {"cell": {"a": 26.921, "b": 6.39, "c": 11.408, "beta": 114.05}, "sites": [["Rb", "8f", 0.1106, 0.2483, 0.2058], ["Rb", "8f", 0.2253, 0.2523, 0.6494], ["Th", "4e", 0, 0.7475, 0.25], ["Mo", "8f", 0.0509, 0.2453, 0.474], ["Mo", "8f", 0.1637, 0.2176, 0.9182], ["O", "8f", 0.0027, 0.0535, 0.381], ["O", "8f", 0.0318, 0.362, 0.5919], ["O", "8f", 0.0554, 0.4408, 0.3678], ["O", "8f", 0.0911, 0.1583, 0.8393], ["O", "8f", 0.114, 0.1328, 0.5546], ["O", "8f", 0.1806, 0.4221, 0.8389], ["O", "8f", 0.1834, 0.2852, 0.0804], ["O", "8f", 0.1976, 0.01, 0.4051]], "relaxed_in": "r²SCAN", "starting_structure": "a measured one from the Crystallography Open Database"}, "values": {"host_band_gap_eV": 5.15, "stable_charges": [2, 1, 0, -2], "transition_levels": [{"charges": "+2/+1", "above_valence_band_eV": 0.14, "below_conduction_band_eV": 5.0}, {"charges": "+1/0", "above_valence_band_eV": 1.49, "below_conduction_band_eV": 3.66}, {"charges": "0/-2", "above_valence_band_eV": 2.97, "below_conduction_band_eV": 2.17}], "formation_energy_with_fermi_level_at_valence_band_top_eV": {"+2": 0.34, "+1": 0.48, "0": 1.97, "-1": 5.07, "-2": 7.91}, "formation_energy_with_fermi_level_in_mid_gap_eV": 1.97, "growth_for_these_energies": {"favours_the_defect": "most", "chemical_potentials_from_elements_at_0_K_eV": {"O": -1.1}, "in_equilibrium_with": ["O₂ gas at 1000 K and 1 bar"]}, "opposite_growth": {"chemical_potentials_from_elements_at_0_K_eV": {"O": -2.5}, "in_equilibrium_with": ["solid Rb₈ThMo₆O₂₄ from the Materials Project", "solid MoO₂ from the Materials Project", "solid ThO₂ from the Materials Project"], "adds_to_formation_energy_eV": 1.4}, "unpaired_electrons": {"+2": 0, "+1": 1, "0": 0, "-2": 0}, "capture_of_a_carrier": {"charge_before": -2, "captures": "hole", "zero_phonon_line_eV": 2.84, "relaxation_energy_eV": null, "mean_phonon_energy_meV": null, "huang_rhys_factor": null, "classical_barrier_to_nonradiative_capture_eV": null, "emission_peak_if_radiative_eV": null, "emission_width_at_300_K_eV": null}}, "ground_state": {"method": "r²SCAN", "program": "our DFT code", "energy_above_hull_meV_per_atom": 0, "magnetic_order": "none"}, "notes_on_the_results": {"notes": ["Aligned by the mean electrostatic potential, HSE06's valence-band top lies 0.71 eV below r²SCAN's, and its conduction-band bottom 0.37 eV above r²SCAN's, whose gap is 4.06 eV with the supercell's settings. These values leave out spin–orbit coupling, which hardly changes the ground state's gap. Unless it is said below, a deep level stays put while those edges move, so its depth changes by that edge's shift.", "The formation energies and levels are from single points in our DFT code with r²SCAN, at the same k-point, on the structures that VASP relaxed: the perfect cell's and the defect's at charges of +2, +1, 0, −1 and −2. The elements' energies are our DFT code's too, as the chemical potentials are. The structures, the spins, the orbitals that decide which states count and the relaxation that follows a capture are VASP's. So are r²SCAN's own gap and band edges above, and the energy by which the perfect crystal traps a carrier, which therefore compares only roughly with the energies here.", "The level (0/−2) takes more than one electron at once (negative U), and there the charge −1 lies 0.13 eV higher.", "At a charge of −2, it has 1 Mo at 1.78 Å, and one O atom has moved 0.9 Å away from it. At a charge of 0, it has 1 O at 1.51 Å. At a charge of +1, with one unpaired electron and 87% of the atoms' spin on two O, it has 1 O at 1.37 Å. At a charge of +2, it has 2 O at 1.45 to 1.47 Å, and 2 O atoms have moved 2.0 to 2.2 Å off their sites.", "From its element at 0 K, whatever else that would form, it costs 1.10 eV less.", "At a charge of −2 the defect can capture a hole from the valence-band top, which frees 2.84 eV. The energy that the atoms then give to phonons is uncertain, since before they move the captured carrier may lie partly in a band, so it isn't given, and nor is what follows from it. Any error in HSE06's gap passes into these energies. This capture is at the level (−1/−2), 2.84 eV above the valence-band top and 2.31 eV below the conduction-band bottom. That isn't among the levels above, since the state at a charge of −1 misses being stable by 0.13 eV where it comes nearest. In that state, with one unpaired electron and 89% of the atoms' spin on two O, it has 1 Mo at 1.89 Å and 1 O at 2.10 Å. The hole is taken from its band's edge, though by this method it first traps itself in this crystal, by 0.89 eV, which would lower the zero-phonon line by as much.", "That near the valence-band top, and at so high a charge, (+2/+1) may not lie in the gap at all, given the error of the correction for the cell's size.", "O₂ is taken as no richer than at 1000 K and 1 bar, and all else is at 0 K. With the Fermi level less than 1.19 eV below the conduction-band bottom its energy is below zero, so it would form until it had pushed the Fermi level back.", "The level (+2/+1) lies inside r²SCAN's own valence band, and would leave the gap if it moved with that edge to HSE06's. By this method, the last hole at a charge of +2 is bound hardly more deeply, if at all, than one that traps itself in the perfect crystal, which gains 0.89 eV with its self-interaction avoided. So it may belong or pass to the host, and that charge may not be stable. Each charge's spin was chosen at a k-point that splits degenerate levels, and in PBEsol unless another came close there, so a higher one may be the true one. Only its likeliest places were calculated, so a lower one may have been missed. Only the nearest neighbours are listed, so longer bonds may be left out. In such a compound of Mo, HSE06's gap may be too wide as well as too narrow, and the levels' depths err with it. The edges' error also passes into the formation energies of charged states, and of those with a shallow or localised carrier."]}, "run_times": {"this_property": ["Our DFT code, r²SCAN single point (50 atoms, 15 k-points): 12 s on 16 vCPUs (AMD EPYC).", "Our DFT code, HSE06 single point with band energies (50 atoms, 9 k-points, bands at 4 k-points): 6.1 min on 32 vCPUs (AMD EPYC).", "Our DFT code, r²SCAN single point with band energies (50 atoms, 36 k-points, bands at 4 k-points): 22 s on 16 vCPUs (AMD EPYC).", "Our DFT code, r²SCAN DFPT Γ-point phonons, permittivity and Born charges with their ground state (50 atoms, 15 k-points, further k-points of its own for the field's response): 4.4 min on 16 vCPUs (AMD EPYC).", "pydefect, finite-size charge corrections, 18 runs: 2 to 4 s each on 4 vCPUs, summing to 50 s.", "Our DFT code, r²SCAN single point, 6 runs (1 k-point): from 48 s (101 atoms, charged cell) to 3.0 min (101 atoms, spin-polarised, charged cell) on 4 vCPUs (Intel Xeon), summing to 12 min.", "Its runs, timed or not, include those on the perfect crystal, and any on an element, but not those behind its hull of competing phases."]}}